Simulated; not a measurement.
{"formula": "NiCl2", "space_group": "R-3m", "property": "an insulator's onset of absorption, refractive index and limiting solar efficiency", "method": {"name": "an absorption spectrum, starting from the crystal as relaxed in r²SCAN+U+rVV10 (U = 2.4 eV on Ni)", "program": "Our DFT code; VASP 6.6.1", "settings": {"gap": "G0W0", "wavelength": 589, "thickness": 500}, "run_in": "r²SCAN+U+rVV10", "by_quantity": ["optical gap: r²SCAN+U+rVV10 with independent particles and G₀W₀'s gap, where absorption reaches 1 per μm; by direct transitions alone, 0.27 eV above the indirect gap", "band gap: G₀W₀ from r²SCAN; by VASP", "birefringence: r²SCAN+U+rVV10 with independent particles and G₀W₀'s gap, at 589 nm; in size", "birefringence: r²SCAN+U+rVV10 with independent particles and G₀W₀'s gap, at long wavelengths; in size", "electronic permittivity: r²SCAN+U+rVV10 with independent particles and G₀W₀'s gap; a mean over directions", "refractive index: r²SCAN+U+rVV10 with independent particles and G₀W₀'s gap, at 589 nm; a mean over directions", "refractive index: r²SCAN+U+rVV10 with independent particles and G₀W₀'s gap, at long wavelengths; a mean over directions"], "in_general": "Direct transitions are summed as independent particles, usually on r²SCAN's bands, and all are moved by one shift, to the chosen method's least direct gap. Excitons, local fields, phonons and spin–orbit coupling are left out. Abbe numbers are typically a quarter too high, and absorption near the edge is often only half the measured. Our DFT code gives the shifted dielectric function and the gap's transitions, from few k-points, since it interpolates by k·p theory. Our own scripts work out the absorption, indices, Kane energy and a film's limiting efficiency under NREL's ASTM G173 spectrum.", "caveats": ["A shift to G₀W₀'s gap, with no excitons to draw the absorption back down, tends to make the index and its dispersion too low, most where the gap is wide."]}, "notes": ["In a magnet one shift for all transitions is crude, and those within an ion's own shell, which colour many such crystals, are missing. Local fields would lower the index and the absorption most for light polarised perpendicular to its layers.", "A shift to G₀W₀'s gap, with no excitons to draw the absorption back down, tends to make the index and its dispersion too low, most where the gap is wide. Our tests of the index and the Abbe number were with HSE06's gap."], "structure": {"cell": {"a": 3.467, "c": 17.231}, "sites": [["Ni", "3a", 0, 0, 0], ["Cl", "6c", 0, 0, 0.2562]], "relaxed_in": "r²SCAN+U+rVV10 (U = 2.4 eV on Ni)", "starting_structure": "a measured one from the Crystallography Open Database"}, "values": {"photon_energy_at_which_absorption_reaches_1_per_μm_in_eV": "4.64 (by direct transitions alone, 0.27 eV above the indirect gap)", "height_of_the_onset_of_absorption_above_the_band_gap_in_eV": 0.27, "Kane_energy_of_the_transition_across_the_least_direct_gap_in_eV": 0.0, "spread_of_the_onset_of_absorption_between_polarisations_in_eV": 0.06, "absorption_coefficient_at_589_nm_in_per_μm": 0, "limiting_solar_efficiency_of_a_film_500_nm_thick_in_%": 0, "refractive_index_at_589_nm": 1.96, "refractive_index_at_589_nm_if_that_lies_below_the_direct_gap": 1.96, "long-wave_refractive_index_by_independent_particles": 1.92, "electronic_permittivity_by_independent_particles": 3.68, "birefringence_at_589_nm": 0.076, "birefringence_at_589_nm_if_that_lies_below_the_direct_gap": 0.076, "long-wave_birefringence_by_independent_particles": 0.069, "Abbe_number": 31.2, "band_gap_by_G₀W₀_to_which_the_spectrum_is_moved_in_eV": "4.37 (by VASP)"}, "notes_on_the_results": {"notes": ["Optical spectrum by independent particles, in our DFT code with r²SCAN+U+rVV10, without excitons, local fields, phonons or spin–orbit coupling. Every transition is moved up by 1.11 eV, which makes the least direct gap the same as in VASP's G₀W₀ from r²SCAN, 4.43 eV. The band gap in VASP's G₀W₀ from r²SCAN is 4.37 eV, and without phonons nothing is absorbed between the two.", "The transition across r²SCAN+U+rVV10's least direct gap is forbidden or nearly so: its Kane energy 2|p|²/m is under 0.01 eV. The first one at that point whose mean Kane energy is 1 eV or more lies 0.89 eV higher.", "Averaged over polarisations, absorption reaches 1 per μm (10⁴ cm⁻¹) at 4.64 eV, which is 0.27 eV above the band gap of 4.37 eV, and 10 per μm at 4.84 eV. At 589 nm (2.10 eV) there is none.", "The polarisations' onsets lie close together: their spread, from where one reaches 1 per μm to where all do, is 0.06 eV.", "Up to 11 eV, the mean ε₂ has peaks of 4.1 at 5.3 eV, 1.8 at 6.5 eV, 1.8 at 8.5 eV and 7.1 at 9.7 eV.", "With the ions held, the mean permittivity is 3.68 in the static limit, for a long-wave index of 1.92 and a birefringence of 0.069. At 589 nm the mean refractive index is 1.96 (1.98 across c and 1.91 along c), with a birefringence of 0.076. The mean index rises by 0.0308 from 656 to 486 nm, for an Abbe number of 31.2.", "So wide a gap takes little sunlight: a film 500 nm thick would have a limiting efficiency of 0.0%."]}, "run_times": {"this_calculation": ["Our DFT code, r²SCAN+U+rVV10 single point with band energies (6 atoms, 392 k-points, bands at 2 k-points, spin-polarised): 18 s on 4 vCPUs (Intel Xeon).", "Our DFT code, r²SCAN+U+rVV10 single point with independent-particle optics, 2 runs (6 atoms, 392 k-points, spin-polarised): 21 s (1 k-point for the optics, 22 empty bands) and 5.9 min (34 empty bands) on 4 vCPUs."]}}